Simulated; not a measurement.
{"material": "amorphous SiO₂/largely crystalline HfO₂ with an oxide layer of In", "family": "dipole layers between amorphous silica and largely crystalline hafnia", "design": {"dopant": "In", "codopant": null, "share": 50}, "added_cations_1e14_per_cm2": {"In": 7.26}, "method": "Learned potentials made this structure. NEP89 quenched the two films, and PET-MAD relaxed them, and then, with every mass set to 25 u, melted the middle of the stack at 5000 K, held it at 3200 K for 4.5 ps, cooled it to 1400 K in 9 ps and then to 100 K, and relaxed it. r²SCAN at 500 eV (PAW, Γ point, dipole correction) then relaxed it for up to 12 steps, towards 0.12 eV/Å. Atoms tagged 0 stayed where the potentials put them, and those tagged 2 moved as one body. The undoped stacks' and crystalline oxides' values were calculated beforehand in the DFT code, with the same PAW files. A threshold shift is the vacuum step of a blank, which is the same stack with a layer of HfO₂, less this stack's.", "check_against_measurements": "This method missed its check: for six elements, differences between mean shifts were 0.32 V off, where 0.25 was allowed and predicting no change gives 0.44. That supports a large change's direction, and not its size. The other quantities are unchecked. No measured shift was compared for In.", "limits": "There is no silicon channel, gate metal or fixed charge, and the layer was put at the interface by hand. The potentials have no explicit long-range electrostatics. PET-MAD's energies favour large dipoles more than r²SCAN's do, so it probably exaggerates differences between layers. The slab's free faces can set its gap. The melt's height is fixed by an assumed volume for each oxide, which the added thickness mostly repeats.", "note": "This is one small glass. Its step scatters from glass to glass by 0.6 to 1.2 V, depending on the layer, so only the mean of many is a prediction. A state's shares are as the DFT code divides it among the atoms, and another division would give other shares.", "zero_of_the_shifts": "The blank only adds HfO₂ to HfO₂, which should shift nothing, yet its vacuum step lies 0.26 ± 0.05 V from that of the stack with no layer, for an unknown cause. So the zero of these shifts is unsure by about that much, and those from the blank were mostly more negative than the measured ones. This layer's mean shift is negative from the blank and positive from the stack with no layer, so the calculation doesn't show which way it moves a threshold.", "threshold_shift_of_all_cells_V": {"mean": -0.026, "standard_error": 0.066, "cells": 124, "mean_from_the_stack_with_no_layer": 0.25}, "r2SCAN": {"vacuum_step_hafnia_less_silica_eV": -2.087, "slab_gap_eV": 2.899, "highest_filled_state_shares": {"Si": 0.01, "O": 0.95, "Hf": 0.01, "In": 0.03}, "lowest_empty_state_shares": {"Si": 0.02, "O": 0.5, "Hf": 0.03, "In": 0.45}, "threshold_shift_V": 0.691, "largest_force_left_eV_per_angstrom": 0.068, "dopants": {"In": {"effective_coordination_number": 4.81, "oxygen_bond_angstrom": 2.128, "share_of_its_oxygens_on_Si": 0.21, "share_of_its_oxygens_on_Hf": 0.71}}, "Si_O_Si_bridges": 45, "oxygens_on_one_Si": 6, "O_O_bonds": 0}, "structure_from_the_learned_potentials": {"cell_angstrom": [10.5, 10.5, 29.0], "elements": "Si O O Si O O O O O O O O O O Si O O O O Si O Si O Si O O O Si O O Si O Si Si O O O O O Si O O Si Si Si Si Si O O O O O O Si Si O O O Si Si Si Si O O O O O O Si Si O O O O Hf O O Hf Hf O O Hf O O O O O Hf Hf O O Hf Hf O O Hf O O O O O Hf O O O Hf Hf Hf O O Hf O O O Hf O O O O O O O O Hf O Hf Hf Hf Hf O O O O O O O O Hf Hf Hf Hf O O O O O O In O O In In O In In O In O O O In O O In", "tags": "10011111001101001000000010101101100110010001010000011001001111001111100122122122222111111222112121112121222112121222112211221121211122121222111111111111111111111111", "positions_angstrom": [[5.566, 5.208, 9.904], [6.033, 1.217, 6.316], [3.886, 8.082, 8.632], [2.847, 4.047, 12.639], [0.995, 1.322, 12.408], [0.574, 6.696, 11.825], [10.034, 0.384, 10.097], [7.081, 5.044, 10.488], [4.447, 2.524, 8.043], [1.002, 2.716, 5.28], [3.843, 2.798, 12.363], [7.725, 2.8, 11.862], [8.086, 0.843, 8.002], [1.468, 7.99, 9.759], [3.244, 1.565, 8.572], [6.092, 9.52, 7.848], [1.621, 4.284, 11.6], [9.304, 9.105, 8.051], [6.905, 5.936, 6.045], [1.547, 9.244, 5.883], [5.449, 5.414, 8.295], [9.769, 4.477, 8.512], [0.288, 3.91, 7.412], [2.596, 6.413, 6.006], [6.347, 10.12, 12.626], [10.462, 9.365, 5.604], [7.641, 10.089, 10.237], [6.982, 0.121, 7.018], [3.67, 5.424, 12.819], [4.812, 3.855, 10.286], [2.14, 1.703, 5.894], [9.435, 4.718, 11.719], [4.136, 6.83, 12.107], [4.805, 9.402, 8.819], [7.857, 9.764, 5.95], [8.9, 3.466, 9.462], [2.9, 7.869, 11.937], [8.753, 5.523, 7.822], [1.642, 5.239, 5.408], [4.403, 2.43, 10.896], [5.622, 3.816, 6.144], [9.032, 7.354, 5.987], [8.516, 5.862, 6.258], [8.246, 1.988, 13.205], [4.952, 2.414, 6.492], [10.405, 0.316, 11.738], [9.152, 8.893, 6.416], [4.192, 6.049, 5.987], [2.104, 0.169, 5.342], [2.278, 7.878, 5.301], [9.487, 4.816, 5.397], [3.052, 1.917, 10.114], [0.546, 9.306, 11.902], [5.515, 5.344, 6.659], [2.284, 7.912, 8.384], [5.194, 9.369, 10.371], [2.138, 6.531, 7.561], [2.01, 1.713, 7.53], [8.814, 10.345, 9.121], [1.377, 8.025, 11.372], [0.369, 5.24, 11.168], [8.243, 3.977, 10.888], [3.814, 0.082, 8.41], [1.738, 9.137, 7.487], [0.247, 5.272, 9.56], [9.054, 0.666, 12.626], [4.84, 6.425, 10.698], [5.603, 1.367, 10.792], [6.258, 10.374, 11.078], [0.465, 4.179, 5.822], [3.65, 2.209, 5.545], [5.178, 7.394, 13.199], [7.315, 10.099, 23.654], [2.067, 3.088, 23.672], [7.596, 8.087, 19.638], [2.067, 10.092, 23.659], [4.51, 6.585, 23.721], [2.508, 8.415, 19.627], [5.939, 3.088, 22.18], [9.754, 3.092, 23.718], [7.314, 3.095, 23.648], [0.694, 10.093, 22.188], [9.756, 6.595, 23.711], [3.375, 3.112, 19.732], [8.737, 3.289, 19.633], [6.244, 9.862, 16.363], [0.907, 3.055, 20.02], [4.924, 6.483, 18.277], [10.334, 6.771, 18.213], [2.067, 6.595, 23.67], [4.51, 3.083, 23.715], [0.696, 3.094, 22.197], [2.149, 4.823, 19.595], [6.19, 3.102, 20.098], [10.079, 4.843, 21.902], [5.196, 10.211, 18.082], [2.103, 8.34, 21.708], [9.226, 6.598, 16.502], [6.196, 6.582, 20.091], [1.182, 1.407, 17.938], [7.351, 8.342, 21.703], [2.95, 7.846, 16.167], [10.078, 8.344, 21.896], [3.674, 10.054, 19.885], [2.106, 4.845, 21.715], [8.609, 8.343, 23.285], [3.359, 1.335, 23.293], [7.545, 1.559, 19.552], [3.507, 6.594, 19.768], [7.353, 4.85, 21.699], [2.451, 1.262, 19.55], [4.51, 10.085, 23.718], [0.968, 6.7, 20.029], [9.756, 10.093, 23.711], [8.606, 1.343, 23.282], [7.35, 1.344, 21.696], [3.609, 9.19, 14.966], [0.546, 4.869, 18.212], [10.078, 1.346, 21.898], [4.823, 1.336, 21.896], [9.15, 8.571, 18.473], [8.559, 3.337, 16.981], [4.828, 4.839, 21.905], [3.359, 8.335, 23.294], [6.611, 7.85, 17.941], [7.43, 4.773, 19.622], [8.606, 4.843, 23.285], [8.024, 8.582, 16.416], [5.94, 10.089, 22.185], [6.38, 1.618, 17.9], [4.651, 3.388, 16.1], [7.267, 4.668, 14.858], [2.103, 1.348, 21.708], [4.826, 8.337, 21.903], [9.187, 1.052, 18.631], [7.316, 6.594, 23.664], [6.593, 10.066, 19.735], [0.697, 6.594, 22.193], [5.945, 6.589, 22.19], [3.362, 4.836, 23.298], [10.237, 2.869, 18.175], [8.742, 6.324, 19.47], [1.057, 10.024, 19.958], [3.341, 4.989, 17.909], [7.218, 7.94, 14.76], [9.336, 2.98, 13.983], [1.372, 8.238, 17.775], [6.044, 6.227, 14.687], [0.621, 3.368, 16.073], [7.105, 1.65, 14.28], [9.281, 4.653, 15.54], [5.577, 9.36, 14.304], [6.143, 4.864, 18.088], [2.669, 4.424, 15.975], [0.04, 10.117, 17.918], [3.837, 1.121, 17.961], [6.7, 2.836, 15.89], [2.228, 3.663, 14.074], [3.961, 8.436, 17.946], [1.899, 6.31, 15.604], [4.759, 3.114, 18.187], [9.51, 9.787, 16.138], [4.629, 6.641, 16.188], [0.729, 2.247, 14.206]]}, "structure_after_r2SCAN": {"cell_angstrom": [10.5, 10.5, 29.0], "elements": "Si O O Si O O O O O O O O O O Si O O O O Si O Si O Si O O O Si O O Si O Si Si O O O O O Si O O Si Si Si Si Si O O O O O O Si Si O O O Si Si Si Si O O O O O O Si Si O O O O Hf O O Hf Hf O O Hf O O O O O Hf Hf O O Hf Hf O O Hf O O O O O Hf O O O Hf Hf Hf O O Hf O O O Hf O O O O O O O O Hf O Hf Hf Hf Hf O O O O O O O O Hf Hf Hf Hf O O O O O O In O O In In O In In O In O O O In O O In", "tags": "10011111001101001000000010101101100110010001010000011001001111001111100122122122222111111222112121112121222112121222112211221121211122121222111111111111111111111111", "positions_angstrom": [[5.6, 5.178, 9.888], [6.033, 1.217, 6.316], [3.886, 8.082, 8.632], [2.869, 4.01, 12.559], [1.076, 1.225, 12.339], [0.615, 6.63, 11.842], [10.071, 0.355, 10.062], [7.113, 5.005, 10.48], [4.447, 2.524, 8.043], [1.002, 2.716, 5.28], [3.896, 2.772, 12.347], [7.761, 2.738, 11.823], [8.086, 0.843, 8.002], [1.458, 7.948, 9.751], [3.244, 1.565, 8.572], [6.092, 9.52, 7.848], [1.672, 4.239, 11.489], [9.304, 9.105, 8.051], [6.905, 5.936, 6.045], [1.547, 9.244, 5.883], [5.449, 5.414, 8.295], [9.769, 4.477, 8.512], [0.288, 3.91, 7.412], [2.596, 6.413, 6.006], [6.408, 10.104, 12.59], [10.462, 9.365, 5.604], [7.675, 10.065, 10.219], [6.982, 0.121, 7.018], [3.69, 5.386, 12.766], [4.847, 3.828, 10.276], [2.14, 1.703, 5.894], [9.476, 4.65, 11.71], [4.153, 6.795, 12.056], [4.805, 9.402, 8.819], [7.857, 9.764, 5.95], [8.925, 3.432, 9.442], [2.92, 7.834, 11.903], [8.753, 5.523, 7.822], [1.642, 5.239, 5.408], [4.44, 2.401, 10.874], [5.622, 3.816, 6.144], [9.032, 7.354, 5.987], [8.516, 5.862, 6.258], [8.31, 1.926, 13.149], [4.952, 2.414, 6.492], [10.45, 0.248, 11.686], [9.152, 8.893, 6.416], [4.192, 6.049, 5.987], [2.104, 0.169, 5.342], [2.278, 7.878, 5.301], [9.487, 4.816, 5.397], [3.07, 1.906, 10.118], [0.542, 9.231, 11.882], [5.515, 5.344, 6.659], [2.284, 7.912, 8.384], [5.215, 9.348, 10.366], [2.138, 6.531, 7.561], [2.01, 1.713, 7.53], [8.831, 10.339, 9.1], [1.388, 7.965, 11.359], [0.395, 5.195, 11.145], [8.275, 3.933, 10.869], [3.814, 0.082, 8.41], [1.738, 9.137, 7.487], [0.232, 5.29, 9.548], [9.118, 0.609, 12.584], [4.866, 6.399, 10.66], [5.638, 1.342, 10.755], [6.293, 10.352, 11.045], [0.465, 4.179, 5.822], [3.65, 2.209, 5.545], [5.209, 7.352, 13.133], [7.425, 9.896, 23.493], [2.177, 2.885, 23.51], [7.705, 7.876, 19.469], [2.177, 9.889, 23.498], [4.62, 6.382, 23.559], [2.626, 8.226, 19.485], [6.049, 2.885, 22.019], [9.864, 2.888, 23.556], [7.424, 2.892, 23.486], [0.804, 9.89, 22.026], [9.866, 6.392, 23.55], [3.47, 2.923, 19.593], [8.844, 3.072, 19.516], [6.356, 9.669, 16.256], [1.011, 2.857, 19.863], [5.038, 6.289, 18.13], [10.449, 6.591, 18.067], [2.176, 6.392, 23.509], [4.62, 2.88, 23.554], [0.806, 2.891, 22.035], [2.249, 4.638, 19.446], [6.294, 2.906, 19.938], [10.189, 4.639, 21.741], [5.288, 10.029, 17.936], [2.213, 8.137, 21.546], [9.327, 6.451, 16.363], [6.305, 6.368, 19.927], [1.285, 1.209, 17.796], [7.461, 8.139, 21.541], [3.036, 7.692, 16.05], [10.188, 8.141, 21.735], [3.778, 9.874, 19.745], [2.216, 4.642, 21.553], [8.719, 8.14, 23.123], [3.469, 1.132, 23.132], [7.65, 1.353, 19.393], [3.618, 6.409, 19.63], [7.463, 4.647, 21.537], [2.545, 1.074, 19.4], [4.62, 9.882, 23.557], [1.074, 6.518, 19.875], [9.866, 9.89, 23.549], [8.716, 1.14, 23.12], [7.46, 1.14, 21.535], [3.698, 9.082, 14.916], [0.656, 4.692, 18.076], [10.188, 1.143, 21.736], [4.933, 1.133, 21.735], [9.273, 8.395, 18.356], [8.636, 3.286, 16.91], [4.938, 4.636, 21.744], [3.468, 8.132, 23.132], [6.747, 7.614, 17.77], [7.548, 4.56, 19.447], [8.716, 4.639, 23.124], [8.144, 8.38, 16.248], [6.05, 9.886, 22.024], [6.475, 1.446, 17.756], [4.701, 3.201, 15.958], [7.334, 4.559, 14.75], [2.213, 1.144, 21.547], [4.936, 8.133, 21.741], [9.275, 0.872, 18.431], [7.426, 6.391, 23.503], [6.696, 9.86, 19.566], [0.807, 6.39, 22.032], [6.055, 6.386, 22.029], [3.472, 4.633, 23.137], [10.339, 2.689, 18.027], [8.849, 6.117, 19.294], [1.154, 9.83, 19.808], [3.446, 4.811, 17.781], [7.326, 7.795, 14.592], [9.429, 2.913, 13.892], [1.486, 8.064, 17.644], [6.118, 6.111, 14.523], [0.709, 3.16, 16.001], [7.2, 1.564, 14.24], [9.362, 4.532, 15.404], [5.663, 9.27, 14.231], [6.238, 4.652, 17.918], [2.771, 4.29, 15.851], [0.149, 9.933, 17.752], [3.927, 0.932, 17.81], [6.783, 2.77, 15.818], [2.194, 3.629, 13.966], [4.083, 8.24, 17.824], [1.949, 6.161, 15.523], [4.838, 2.918, 18.045], [9.639, 9.574, 15.977], [4.706, 6.464, 16.047], [0.801, 2.104, 14.144]]}, "run_times": ["melt and quench of 2 cells with the learned potential PET-MAD, 64 runs (164 atoms): 2,241 to 4,167 s each on 4 vCPUs (AMD EPYC, Intel Xeon).", "r²SCAN relaxation, 127 runs (164 atoms): 98 to 1,196 s each on 16 vCPUs (AMD EPYC, Intel Xeon).", "HSE06 single point, 4 runs (164 atoms): 420 to 508 s each on 16 vCPUs (AMD EPYC)."]}